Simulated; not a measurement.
{"formula": "Ba2MnTaO6", "space_group": "I4/mmm", "property": "effective masses", "method": {"name": "r²SCAN+U without spin–orbit coupling or phonons, as the bare bands' conductivity masses, averaged over each edge's carriers at 300 K", "program": "The DFT code and BoltzTraP2 26.3.1", "known_error": "We have no test on magnets, whose masses depend strongly on the functional and the U."}, "notes": ["A carrier's mass is the harmonic mean over directions.", "The distance to the next band is the least at one k-point, among the states within 0.1 eV of the edge.", "The moments are held in their order, which a real crystal may have lost at 300 K. Another order, even of nearly the same energy, can halve or double a heavy mass.", "Values are capped at 50 mₑ. A heavier mass is only rough, and the interpolation's noise can make it far too light.", "These masses can depend strongly on the U, and with the same U two codes differed by a quarter in one of our tests. Real carriers in such a crystal may hop as small polarons, which are left out.", "The remaining notes are on the crystal's structure and ground state.", "In our tests on oxides, the gap in r²SCAN with a U missed measured ones by 0.5 eV on average, and was about as often too wide as too narrow.", "r²SCAN+U can choose the wrong magnetic order, or give one to a crystal that really has none."], "caution": "Some of these results are doubtful; see the notes after them.", "values": {"electron_mass_mₑ": 0.54, "electron_masses_by_direction_mₑ": {"in the ab plane": 0.36, "along c": "over 50"}, "electron_density_of_states_mass_mₑ": 2.2, "effective_density_of_conduction_states_at_300_K_per_cm3": 8.2e+19, "distance_to_the_next_conduction_band_of_its_spin_eV": 1.54, "hole_mass_mₑ": 0.77, "hole_masses_by_direction_mₑ": {"in the ab plane": 2.2, "along c": 0.33}, "hole_density_of_states_mass_mₑ": 1.9, "effective_density_of_valence_states_at_300_K_per_cm3": 6.4e+19, "distance_to_the_next_valence_band_of_its_spin_eV": 0.99}, "structure": {"cell": {"a": 5.592, "c": 8.615}, "sites": [["Ba", "4d", 0, 0.5, 0.25], ["Mn", "2a", 0, 0, 0], ["Ta", "2b", 0, 0, 0.5], ["O", "4e", 0, 0, 0.2712], ["O", "8h", 0.2462, 0.2462, 0]], "relaxed_in": "r²SCAN+U (U = 1.7 eV on Mn)", "starting_structure": "a calculated one from the Materials Project"}, "ground_state": {"method": "r²SCAN+U", "program": "dft", "energy_above_hull_meV_per_atom": 2, "magnetic_order": "antiferromagnetic"}, "notes_on_the_results": {"notes": ["Electrons: 0.36 mₑ in the ab plane and 3200 along c, with a harmonic mean of 0.54. Their density-of-states mass, with all bands and valleys, is 2.21 mₑ. At the edge's own wavevector, the next band of its spin lies 1.64 eV higher. Among the states within 0.1 eV of the edge, that vertical distance falls to about 1.54 eV.", "The gap of these bands, 1.03 eV, is well under HSE06's, 2.54, but HSE06 can overstate the gaps of such compounds, so either may be the nearer.", "The magnetic cell is twice as large as the crystal's primitive cell. That folds the bands, so the next band can be the same one, brought from another wavevector.", "The remaining notes are on the crystal's structure and ground state.", "In rougher runs, whose k-points may differ, another magnetic order has nearly the lowest one's energy, and a gap in r²SCAN+U that is about 0.8 eV wider."]}, "run_times": {"this_property": ["r²SCAN+U single point with band energies, 7 runs (20 atoms, 216 k-points, spin-polarised): from 18 s (bands at 1 k-point) to 72 s (bands at 320 k-points) on 16 vCPUs (AMD EPYC), summing to 5.5 min.", "BoltzTraP2, band interpolation and Boltzmann transport (20 atoms, 4 bands, 727 irreducible k-points): 15 s on 4 vCPUs (Intel Xeon).", "Together these used 88 vCPU-minutes."]}}